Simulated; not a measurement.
{"formula": "Nb3Rh2Ir3", "space_group": "Pmmm", "property": "optical response and colour of a metal", "method": {"name": "r²SCAN", "program": "dft", "known_error": "In our tests on 21 metals, its reflectance near 633 nm missed the measured one by 4 percentage points in the median, but by 19 to 28 in copper, TiN and AuAl₂, and in an earlier test by 38 in VN."}, "notes": ["The spectrum is that of independent particles, without local fields or spin–orbit coupling. The free electrons' damping isn't calculated, but taken as 0.1 eV. The transitions between bands are smeared by 0.1 eV, and their lifetimes, which would smooth peaks and dips, are left out.", "A reflectance is a flat surface's at normal incidence, and the colour is that of its mirror reflection in daylight. They and ε are means over polarisations. The film is free-standing and has that mean ε, and the sunlight is AM1.5G. The sphere is far smaller than the wavelength, and a value for a range is a mean over photon energy.", "The lowest plasmon is taken as the first energy at which ε₁ rises through zero with an ε₂ under 2, or under 5 if that zero is sharp."], "structure": {"cell": {"a": 3.879, "b": 3.908, "c": 8.057}, "sites": [["Nb", "1a", 0, 0, 0], ["Nb", "2r", 0, 0.5, 0.2637], ["Rh", "2s", 0.5, 0, 0.2561], ["Ir", "1c", 0, 0, 0.5], ["Ir", "1f", 0.5, 0.5, 0], ["Ir", "1h", 0.5, 0.5, 0.5]], "relaxed_in": "r²SCAN", "starting_structure": "a calculated one from the Alexandria database"}, "values": {"unscreened_plasma_energy_of_free_electrons_eV": 5.0, "least_unscreened_plasma_energy_over_polarisations_eV": 4.23, "polarisation_of_plasmon_and_onset": "along b", "lowest_plasmon_eV": null, "interband_onset_eV": null, "reflectance_percent": {"450 nm": 62, "550 nm": 62, "633 nm": 61, "650 nm": 61}, "permittivity_at_633_nm": {"ε1": 6.7, "ε2": 37}, "interband_ε2": {"0.5 eV": 71, "0.75 eV": 52, "1 eV": 40, "1.25 eV": 33, "1.5 eV": 38, "2 eV": 37, "3 eV": 27, "5 eV": 12}, "colour_CIELAB": {"L*": 83, "a*": -1, "b*": 0, "C*": 1}, "sunlight_absorbed_by_an_opaque_piece_percent": 37, "daylight_through_a_10_nm_film_percent": 11, "width_of_hyperbolic_range_eV": 0.0, "absorption_of_a_small_sphere_in_water_um2_per_um3": {"400 to 700 nm": 7.8, "700 to 1350 nm": 3.5}, "mean_interband_ε2_from_800_to_2500_nm": 44}, "ground_state": {"method": "r²SCAN", "program": "dft", "energy_above_hull_meV_per_atom": 33, "magnetic_order": "none"}, "notes_on_the_results": {"notes": ["The free electrons' plasma energy is 5.00 eV (5.3 along a, 5.4 along b and 4.2 along c). The plasmon is given for light polarised along b, where the crystal conducts best. That polarisation's ε₁ first rises through zero at 1.21 eV, but with an ε₂ of 32 that is too damped to count as a plasmon. That polarisation has no plasmon up to 24 eV.", "For light polarised along b, the ε₂ of the transitions between bands is already over 1 at 0.3 eV, the lowest energy that is looked at, so no onset is given.", "At 633 nm, depending on the polarisation, it reflects 56% along a, 61% along b and 65% along c, a contrast of 8 points by the unrounded values.", "The absorption of a small sphere of it in water has no strong, clear peak between 0.5 and 5 eV, but rises to 36 μm² per μm³ by 5 eV. The sphere's plasmon needs ε₁ near −3.5 and a small ε₂.", "From 2.21 eV to 3.27 eV, ε₁ is negative for one polarisation and positive for another, and that is the widest of several such stretches. But to count as hyperbolic it has to be larger in size than ε₂ in both, and no such range is 0.05 eV wide. Within that stretch it comes nearest at 2.52 eV, where ε is 7.7 + 28i along a, −1.7 + 32i along b and −11 + 35i along c."]}, "run_times": {"this_property": ["r²SCAN single point with independent-particle optics (8 atoms, 486 k-points, 142 bands, k·p interpolation between the k-points): 3.1 min on 4 vCPUs (AMD EPYC)."]}}